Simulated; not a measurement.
{"formula": "AgGaTeSe", "space_group": "I2_12_12_1", "property": "Seebeck coefficient against doping and temperature", "of": {"carriers": "holes"}, "method": {"name": "Boltzmann equation at a constant relaxation time, on r²SCAN's bands with spin–orbit coupling and without rVV10", "program": "The DFT code and BoltzTraP2 26.3.1", "known_error": "In our tests on 18 doped crystals with gaps under 1 eV in r²SCAN, it missed 76 measured coefficients by 24 μV/K in the median, and nine in ten by under 100."}, "notes": ["BoltzTraP2 interpolated the bands from 121 k-points that symmetry leaves distinct, and misses further points near the edges by about 2 meV.", "Each mass is that of one parabolic band with as many holes and the same conductivity or Seebeck coefficient. Those are of the holes alone, and count the undoped crystal's own among them.", "The values without an axis are for grains of all orientations side by side.", "While one sign of carrier conducts, the coefficient depends on how the relaxation time changes with energy, and not on its length. The second set of values has scattering in proportion to the density of states, which in doped crystals missed measurements by more, nearly always falling short, and sometimes had the wrong sign.", "Doping only moves the Fermi level in the static crystal's bands, which is crude at 10²¹ per cm³. Phonon drag and polarons are left out, and whether the crystal can be so doped or so heated isn't calculated.", "The remaining notes are on the crystal's structure and ground state.", "r²SCAN+rVV10 puts Cu's and Ag's filled d levels too high, so such a compound's gap is typically 0.6 to 1.1 eV too narrow, and can close.", "With spin–orbit coupling a gap in r²SCAN+rVV10 is usually too narrow, so it needn't be nearer the real one than the gap without."], "caution": "Some of these results are doubtful; see the notes after them.", "structure": {"cell": {"a": 6.056, "b": 6.284, "c": 11.436}, "sites": [["Ag", "4c", 0, 0.25, 0.1086], ["Ga", "4c", 0, 0.25, 0.6192], ["Te", "4a", 0.7381, 0, 0.25], ["Se", "4b", 0.25, 0.9623, 0]], "relaxed_in": "r²SCAN+rVV10", "starting_structure": "a calculated one from the Materials Project"}, "values": {"net_doping_per_cm3": [1e+18, 1e+19, 1e+20, 1e+21], "seebeck_coefficient_microvolt_per_K": {"300 K": [414, 240, 121, 46], "600 K": [572, 379, 207, 87], "900 K": [318, 454, 272, 121]}, "seebeck_coefficient_with_scattering_by_density_of_states_microvolt_per_K": {"300 K": [286, 114, 47, -9], "600 K": [418, 244, 98, 1], "900 K": [-409, 237, 152, 24]}, "seebeck_coefficient_by_axis_microvolt_per_K": {"a": {"300 K": [416, 243, 123, 42], "600 K": [572, 379, 205, 82], "900 K": [332, 452, 269, 118]}, "b": {"300 K": [446, 264, 125, 54], "600 K": [587, 393, 215, 95], "900 K": [330, 465, 281, 127]}, "c": {"300 K": [394, 220, 116, 42], "600 K": [559, 367, 201, 84], "900 K": [292, 447, 266, 118]}}, "conductivity_over_relaxation_time_1e18_per_ohm_m_s": {"300 K": [0.055, 0.5, 4.0, 28], "600 K": [0.04, 0.39, 3.6, 25], "900 K": [0.045, 0.31, 2.9, 22]}, "conductivity_over_relaxation_time_by_axis_1e18_per_ohm_m_s": {"a": {"300 K": [0.059, 0.54, 4.5, 30], "600 K": [0.044, 0.43, 4.0, 27], "900 K": [0.049, 0.34, 3.2, 23]}, "b": {"300 K": [0.039, 0.39, 3.6, 27], "600 K": [0.034, 0.34, 3.2, 25], "900 K": [0.041, 0.29, 2.7, 21]}, "c": {"300 K": [0.065, 0.57, 3.9, 26], "600 K": [0.041, 0.4, 3.5, 24], "900 K": [0.046, 0.31, 2.9, 20]}}, "undoped_seebeck_coefficient_microvolt_per_K": {"600 K": -441, "900 K": -306}, "undoped_seebeck_coefficient_with_scattering_by_density_of_states_microvolt_per_K": {"600 K": -596, "900 K": -389}, "undoped_seebeck_coefficient_by_axis_microvolt_per_K": {"a": {"600 K": -426, "900 K": -297}, "b": {"600 K": -448, "900 K": -304}, "c": {"600 K": -450, "900 K": -318}}, "undoped_conductivity_over_relaxation_time_1e18_per_ohm_m_s": {"600 K": 0.003, "900 K": 0.059}, "undoped_conductivity_over_relaxation_time_by_axis_1e18_per_ohm_m_s": {"a": {"600 K": 0.0031, "900 K": 0.061}, "b": {"600 K": 0.0026, "900 K": 0.053}, "c": {"600 K": 0.0032, "900 K": 0.063}}, "undoped_carriers_of_each_sign_per_cm3": {"600 K": 1.1e+16, "900 K": 2.5e+17}, "fermi_level_below_the_valence_band_top_eV": {"300 K": [-0.05, 0.02, 0.11, 0.31], "600 K": [-0.19, -0.07, 0.07, 0.28], "900 K": [-0.36, -0.18, 0.01, 0.24]}, "conductivity_mass_in_electron_masses": {"300 K": [0.52, 0.57, 0.71, 1.0], "600 K": [0.71, 0.72, 0.79, 1.1], "900 K": [0.9, 0.91, 0.96, 1.3]}, "seebeck_mass_in_electron_masses": {"300 K": [0.54, 0.63, 0.98, 1.5], "600 K": [0.93, 0.95, 1.1, 1.5], "900 K": [1.2, 1.2, 1.3, 1.5]}, "highest_power_factor_over_relaxation_time_1e10_W_per_m_K2_s": {"300 K": 6.3, "600 K": 20, "900 K": 32}, "doping_at_that_power_factor_per_cm3": {"300 K": 2e+20, "600 K": 5e+20, "900 K": 6e+20}, "seebeck_coefficient_at_that_power_factor_microvolt_per_K": {"300 K": 94, "600 K": 112, "900 K": 147}, "with_a_coefficient_of_at_least_100_microvolt_per_K": {"highest_power_factor_over_relaxation_time_1e10_W_per_m_K2_s": {"300 K": 6.2}, "doping_at_that_power_factor_per_cm3": {"300 K": 2e+20}, "seebeck_coefficient_at_that_power_factor_microvolt_per_K": {"300 K": 101}}, "gap_of_these_bands_eV": 0.7}, "ground_state": {"method": "r²SCAN+rVV10", "program": "dft", "energy_above_hull_meV_per_atom": 15, "magnetic_order": "none"}, "notes_on_the_results": {"notes": ["The undoped crystal's own electrons and holes change the coefficient by 10 μV/K or more up to 10¹⁸ per cm³ at 900 K, and the second set's often at heavier doping and lower temperature too. Those values hang on the gap, and on giving electrons and holes the same relaxation time. r²SCAN usually makes a gap too narrow. HSE06 gives these bands a gap of 1.18 eV.", "The bands have a gap of 0.70 eV, against a gap of 0.83 eV without spin–orbit coupling.", "Within 0.3 eV of their top, the valence bands have maxima at Γ (one valley) and at Γ (one valley, 0.12 eV lower).", "The undoped values hang on the gap, and the coefficient above all on the assumption that electrons and holes have the same relaxation time. At 600 K they hold only for a perfect crystal, since a real one's defects can outnumber so few carriers. At 300 K the gap is too wide for the sums to give them.", "The highest power factor is sought among the dopings of 10¹⁷ to 10²¹ per cm³ that give the coefficient the carriers' own sign, and leave the Fermi level within 0.5 eV of the gap. At 300 K its coefficient is under 100 μV/K in size, so the carriers' own conduction of heat would leave a poor thermoelectric."]}, "run_times": {"this_property": ["r²SCAN single point, 2 runs (8 atoms): 12 s (48 k-points) and 18 s (180 k-points) on 4 vCPUs (AMD EPYC).", "r²SCAN single point with band energies, 2 runs (8 atoms, 5×5×5 k-mesh): 19 s (bands at 14 k-points) and 37 s (bands at 102 k-points) on 4 vCPUs (AMD EPYC).", "r²SCAN+SOC single point with band energies, 4 runs (8 atoms, 96 k-points): from 13 s (bands at 9 k-points) to 38 s (bands at 55 k-points) on 16 vCPUs (AMD EPYC), summing to 93 s.", "BoltzTraP2, band interpolation and Boltzmann transport (8 atoms, 10 bands, 121 irreducible k-points): 12 s on 4 vCPUs (AMD EPYC).", "BoltzTraP2, band interpolation and search for valleys (8 atoms, 10 bands, 121 irreducible k-points): 7 s on 4 vCPUs (AMD EPYC).", "Together these used 32 vCPU-minutes."]}}